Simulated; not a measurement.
{"material": "amorphous C₄₈B₄₂H₁₀ at 1.727 g/cm³", "nominal_atomic_percent": {"B": 42.0, "C": 48.0, "H": 10.0}, "how_its_cells_were_made": "Learned potentials (NEPs) cooled 6 melts of about 110 atoms (starting temperature 3200 to 3500 K) at 7 to 30 K/ps, at the stated density. Of several coolings of each, the amorphous one of lowest energy was annealed by the learned potential PET-MAD. The amorphous ones were 6 from NEP89. VASP, in r²SCAN+rVV10 without spin, then relaxed each glass's atoms at 0 K. Springs hindered gas molecules from forming while it was hot. The density is an input. So fast a quench leaves far more dangling bonds than a real film has, and the composition may really crystallise or unmix.", "cell": "Number 6 of 6. One cell's values scatter about the glass's.", "atoms_in_the_cell": {"B": 47, "C": 53, "H": 11}, "structure": {"method": "A learned potential's quench, last relaxed in r²SCAN+rVV10 by our DFT code.", "cubic_cell_side_angstrom": 10.358, "positions_angstrom": {"B": [[2.7, 2.58, 7.51], [1.39, 9.35, 6.2], [10.0, 9.12, 1.12], [0.24, 1.01, 9.84], [1.23, 8.68, 1.73], [2.57, 2.51, 10.24], [4.98, 1.65, 7.36], [6.25, 0.55, 5.39], [5.3, 8.72, 4.09], [4.49, 6.19, 10.01], [8.02, 6.14, 8.14], [10.33, 7.64, 8.46], [2.44, 5.54, 4.81], [1.45, 4.77, 6.18], [9.56, 0.77, 7.23], [0.96, 9.97, 4.19], [0.7, 5.14, 2.71], [7.22, 10.33, 10.22], [2.95, 4.7, 8.74], [2.56, 10.0, 2.27], [8.26, 8.25, 9.3], [5.21, 10.26, 1.57], [1.93, 1.27, 2.56], [9.98, 2.96, 3.89], [8.35, 8.79, 7.14], [6.61, 0.88, 3.03], [1.37, 0.19, 7.64], [8.45, 7.25, 0.58], [5.75, 4.06, 8.53], [9.48, 8.55, 5.14], [5.0, 1.93, 0.79], [9.64, 7.3, 2.71], [9.88, 6.42, 0.37], [7.13, 0.81, 7.88], [8.3, 3.19, 5.79], [7.39, 9.19, 4.49], [2.26, 7.78, 6.66], [1.92, 6.74, 10.16], [4.49, 2.15, 3.13], [7.34, 8.78, 2.09], [6.08, 8.18, 0.39], [1.08, 7.45, 3.61], [1.14, 8.63, 7.7], [1.68, 6.59, 2.05], [0.92, 2.61, 1.66], [8.53, 1.32, 4.7], [2.95, 8.42, 4.24]], "C": [[2.29, 7.67, 1.04], [0.16, 3.62, 2.55], [0.3, 1.81, 4.69], [8.08, 4.77, 7.54], [3.05, 5.78, 9.75], [8.42, 10.22, 7.88], [4.71, 7.55, 0.39], [6.68, 8.34, 3.43], [0.02, 4.54, 6.46], [8.5, 2.87, 4.3], [0.29, 1.22, 8.26], [0.07, 6.24, 1.81], [4.01, 9.87, 5.99], [8.01, 8.44, 5.69], [5.14, 9.86, 5.16], [7.39, 0.41, 4.21], [3.19, 3.09, 8.9], [2.53, 4.04, 5.1], [7.18, 2.76, 6.72], [3.58, 2.38, 1.02], [4.78, 2.73, 8.62], [3.85, 0.63, 6.92], [5.69, 5.45, 9.29], [10.35, 9.8, 5.36], [2.76, 3.78, 6.48], [3.17, 2.11, 2.31], [7.02, 3.83, 7.62], [6.34, 1.53, 6.62], [0.48, 6.77, 9.59], [5.52, 1.86, 9.68], [7.16, 7.37, 10.06], [8.76, 7.55, 8.03], [2.58, 1.05, 7.25], [2.46, 6.19, 6.28], [5.55, 1.42, 2.22], [9.16, 4.29, 6.67], [8.59, 9.8, 9.42], [3.85, 9.53, 1.62], [1.15, 1.96, 0.34], [10.01, 7.41, 4.25], [8.78, 8.25, 1.78], [6.87, 6.2, 9.21], [3.67, 8.21, 1.04], [2.76, 5.06, 7.2], [6.52, 9.6, 1.02], [9.78, 0.9, 5.61], [9.72, 10.13, 10.3], [2.84, 8.98, 5.7], [1.72, 8.92, 3.33], [1.1, 1.07, 3.86], [6.59, 1.05, 9.31], [4.21, 7.6, 3.95], [1.77, 5.96, 3.48]], "H": [[4.73, 2.71, 4.16], [6.82, 7.26, 3.58], [0.68, 2.21, 8.0], [4.32, 7.01, 3.06], [9.77, 6.43, 4.67], [2.41, 8.13, 7.94], [4.42, 6.97, 4.83], [7.72, 7.39, 5.61], [2.27, 3.24, 4.42], [7.67, 3.19, 3.67], [9.62, 3.81, 1.93]]}}, "density": {"method": "It's an input.", "g_per_cm3": 1.73}, "pressure": {"method": "The static pressure at that density, in r²SCAN+rVV10 by our DFT code.", "known_error": "It was within 1.5 GPa of VASP's in 19 films. It depends on the quench, and isn't a prediction of a deposited film's stress.", "gpa": -0.6}, "thermal_conductivity": {"method": "Calculated by the harmonic theory of Allen and Feldman, in r²SCAN+rVV10 without spin, by our plane-wave PAW DFT code. That relaxed the cell's atoms again at its volume, to 0.003 eV/Å, and found its force constants by perturbation theory, at 500 eV and the k-point (¼, ¼, ¼). They were interpolated to 4×4×4 wavevectors. The long-ranged forces of the Born charges are left out in this cell, where the filled and empty levels at that k-point, which may be a defect's, lie within 0.5 eV, and the levels there are smeared by 0.05 eV. A mode's diffusivity sums its couplings to the others by the heat flux, and we gave that sum's delta function a Gaussian's standard deviation of 2.2 meV, which is four spacings of the lower half of the modes. The modes have Bose–Einstein statistics, and the structure is frozen at every temperature. Anharmonicity, the long free paths of sound waves, any electrons' heat and a film's interfaces are left out.", "known_error": "It failed its check, and can read far too low. For 17 films of silicon nitride, silicon and carbon at room temperature, it gave a median 0.7 of the measured value, and 0.4 to 1.0 for eight in ten. It told them apart no better than one constant does. Hydrogenated silicon came out at a third of the measured value, and a bulk diamond-like carbon at under a tenth. Three carbon films read 0.8 to 1.5 at room temperature, and 0.4 to 0.9 at 100 K.", "at_300_k_w_per_m_k": 1.22, "along_x_y_and_z_at_300_k_w_per_m_k": [1.37, 1.09, 1.19], "by_temperature_w_per_m_k": {"100 K": 0.366, "150 K": 0.621, "200 K": 0.857, "250 K": 1.06, "300 K": 1.22, "400 K": 1.45, "500 K": 1.59, "600 K": 1.69}}, "run_times": ["r²SCAN+rVV10 relaxation, perturbation theory and Allen–Feldman sums in our DFT code (111 atoms): 481 s on 16 vCPUs (AMD EPYC)."]}